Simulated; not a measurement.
{"material": "amorphous Ti₀.₈Hf₀.₂O₁.₂₂N₀.₅₂ on Si", "family": "amorphous insulators on silicon, germanium and other cubic channels", "design": {"channel": "Si", "host": "Ti", "guest": "Hf", "share": 0.2, "nitrogen": 0.3}, "what": "one cell of amorphous Ti₀.₈Hf₀.₂O₁.₂₂N₀.₅₂", "formula": "Hf8Ti31N20O48", "method": "Quenched from the melt with the learned potential PET-MAD, which also gave the vibrations, and relaxed with its cell in r²SCAN (our DFT code). The gap with vibrations is from one snapshot, so its difference from the gap at rest is noisy. A gap is at Γ. It passes over one filled level for every 20 anions, and up to as many empty ones that are spread over fewer than ten atoms. The optical permittivity is from r²SCAN in VASP.", "check_against_measurements": {"summary": "This method failed its check, against internal photoemission from one group on 12 channels and photoemission from seven groups on silicon. Between channels, a change in the insulator's conduction edge over the channel's valence edge was 0.68 eV off (root mean square), where 0.5 was allowed and predicting no change gives 0.70. A change of insulator was 0.69 eV off for electrons, against 0.64, and 0.87 for holes, against 0.92. Without silica, both were about twice as far off as predicting no change. Against internal photoemission, the conduction edges of insulators other than silica lay 0.5 eV too low on silicon, on average, and 0.5 eV too high on germanium. Barriers for holes were 0.7 eV too high on average, and Al₂O₃'s and HfO₂'s on silicon 0.9 to 2.3 eV too high. Nine of the alloy channels weren't compared, SiGe among them. The channel's gap, which the barrier for electrons subtracts, is unchecked, as are the density, the permittivity and the bonds.", "properties": {}}, "caveats": ["By our own rule, a cell is partly crystallised if its cations' strongest Bragg peak is over half a perfect crystal's. Glassy ones have 0.15 to 0.4 of it, and some lie between.", "The hybrid's gaps of these glasses can miss those of real films by about 2 eV either way. Silica's is 9.9 eV against a measured 8.9 (Afanas'ev and Stesmans, 2000)."], "quench_ps": 14.1, "partly_crystallised": false, "gap_ev": {"r2scan": 2.521, "hse06": 3.477, "dielectric_dependent_pbe0": 3.56, "dielectric_dependent_pbe0_with_vibrations": 3.419}, "cations": {"Hf": {"anions_around": 6.125, "median_bond_angstrom": 2.119}, "Ti": {"anions_around": 5.355, "median_bond_angstrom": 1.954}}, "largest_force_left_ev_angstrom": 0.022, "structure_from_learned_potential": {"lattice_angstrom": [[11.048, 0.0, 0.0], [0.0, 11.048, 0.0], [0.0, 0.0, 11.048]], "sites_fractional": [["O", 0.6095, 0.9684, 0.7184], ["O", 0.6267, 0.4432, 0.5041], ["O", 0.8121, 0.6265, 0.0307], ["N", 0.2055, 0.3231, 0.9609], ["N", 0.7921, 0.311, 0.6837], ["O", 0.6791, 0.5704, 0.723], ["Ti", 0.9061, 0.7643, 0.7009], ["Ti", 0.7191, 0.6147, 0.5525], ["Ti", 0.129, 0.8343, 0.3236], ["Ti", 0.4498, 0.0369, 0.0189], ["Ti", 0.2767, 0.0244, 0.2092], ["Hf", 0.2647, 0.3141, 0.3492], ["Ti", 0.8157, 0.4731, 0.7623], ["N", 0.1498, 0.5414, 0.8771], ["O", 0.0799, 0.5313, 0.1051], ["O", 0.939, 0.1095, 0.3576], ["Ti", 0.6748, 0.4481, 0.3222], ["O", 0.8507, 0.4966, 0.5857], ["O", 0.1421, 0.9071, 0.1701], ["Ti", 0.456, 0.4033, 0.1574], ["O", 0.0017, 0.2072, 0.8189], ["O", 0.4744, 0.6897, 0.772], ["Ti", 0.9958, 0.4243, 0.5275], ["Hf", 0.86, 0.2323, 0.2607], ["O", 0.9606, 0.9973, 0.6307], ["O", 0.3024, 0.391, 0.5267], ["N", 0.2526, 0.9391, 0.376], ["O", 0.7508, 0.9149, 0.4192], ["N", 0.9296, 0.616, 0.7768], ["Ti", 0.3368, 0.0082, 0.4962], ["Ti", 0.4345, 0.7453, 0.0953], ["Ti", 0.7343, 0.9534, 0.1187], ["O", 0.0275, 0.7697, 0.0003], ["Ti", 0.1929, 0.2093, 0.6101], ["O", 0.5285, 0.2574, 0.5891], ["N", 0.0791, 0.7877, 0.7066], ["N", 0.585, 0.7466, 0.5279], ["N", 0.4243, 0.5863, 0.484], ["Ti", 0.4633, 0.4134, 0.5748], ["O", 0.0715, 0.4283, 0.6878], ["O", 0.3141, 0.6423, 0.0805], ["N", 0.4206, 0.4442, 0.9793], ["Ti", 0.0406, 0.9254, 0.0256], ["Ti", 0.719, 0.361, 0.0527], ["O", 0.5726, 0.6646, 0.0246], ["O", 0.6966, 0.2673, 0.3679], ["O", 0.4411, 0.1772, 0.9115], ["N", 0.1212, 0.4363, 0.388], ["Hf", 0.9817, 0.6015, 0.9619], ["O", 0.7449, 0.7976, 0.1979], ["O", 0.3826, 0.8819, 0.018], ["Hf", 0.608, 0.9364, 0.5426], ["O", 0.8227, 0.2301, 0.0614], ["O", 0.4103, 0.8865, 0.5893], ["Ti", 0.24, 0.4944, 0.0316], ["N", 0.2769, 0.3837, 0.1741], ["O", 0.6865, 0.4366, 0.9045], ["O", 0.7986, 0.8344, 0.8055], ["O", 0.4726, 0.7699, 0.2552], ["N", 0.588, 0.2935, 0.134], ["N", 0.837, 0.7337, 0.5456], ["Ti", 0.8837, 0.1736, 0.6821], ["N", 0.5484, 0.5302, 0.2379], ["N", 0.7131, 0.6193, 0.3662], ["O", 0.5043, 0.0465, 0.4381], ["O", 0.7226, 0.0852, 0.2243], ["O", 0.4531, 0.431, 0.7417], ["Ti", 0.0971, 0.9484, 0.7168], ["Ti", 0.7046, 0.6389, 0.1451], ["Ti", 0.8383, 0.7552, 0.3708], ["Ti", 0.3674, 0.3137, 0.8698], ["N", 0.7898, 0.4479, 0.1872], ["O", 0.203, 0.1639, 0.2642], ["Hf", 0.5582, 0.1626, 0.2814], ["Ti", 0.7074, 0.9618, 0.8475], ["O", 0.0405, 0.1207, 0.0561], ["Hf", 0.9922, 0.4819, 0.2562], ["O", 0.0892, 0.9768, 0.8766], ["Ti", 0.0834, 0.3661, 0.8426], ["O", 0.981, 0.8713, 0.3946], ["N", 0.8698, 0.9735, 0.02], ["O", 0.2486, 0.2776, 0.7445], ["Hf", 0.5417, 0.5491, 0.8643], ["Ti", 0.8824, 0.0084, 0.4711], ["O", 0.8019, 0.0986, 0.8196], ["Ti", 0.5295, 0.6644, 0.3732], ["O", 0.2659, 0.6469, 0.6424], ["N", 0.7663, 0.1113, 0.5564], ["O", 0.9455, 0.6565, 0.2936], ["O", 0.0332, 0.2405, 0.5703], ["O", 0.9289, 0.4186, 0.9022], ["O", 0.2187, 0.0406, 0.6371], ["O", 0.2906, 0.1744, 0.4786], ["Ti", 0.163, 0.2343, 0.1025], ["O", 0.0612, 0.589, 0.5479], ["O", 0.2033, 0.6924, 0.3441], ["O", 0.8949, 0.3758, 0.3882], ["Ti", 0.1125, 0.6095, 0.7189], ["Ti", 0.4291, 0.7187, 0.62], ["Hf", 0.2295, 0.572, 0.4725], ["N", 0.4461, 0.0492, 0.1889], ["N", 0.6154, 0.9724, 0.9981], ["O", 0.0169, 0.3055, 0.1886], ["Ti", 0.9118, 0.1365, 0.9552], ["O", 0.4486, 0.3081, 0.3263], ["O", 0.265, 0.0967, 0.0562], ["Ti", 0.6868, 0.2691, 0.5499]]}, "structure_after_r2scan": {"lattice_angstrom": [[10.95, -0.011, 0.239], [-0.011, 11.37, 0.056], [0.239, 0.056, 10.895]], "sites_fractional": [["O", 0.6157, 0.9669, 0.7093], ["O", 0.6307, 0.4457, 0.4944], ["O", 0.7966, 0.6093, 0.0582], ["N", 0.2065, 0.3256, 0.9615], ["N", 0.7978, 0.3151, 0.6898], ["O", 0.6765, 0.5752, 0.7165], ["Ti", 0.8946, 0.7466, 0.6993], ["Ti", 0.7212, 0.6055, 0.5425], ["Ti", 0.136, 0.8364, 0.3272], ["Ti", 0.4555, 0.0414, 0.0112], ["Ti", 0.2786, 0.0273, 0.2019], ["Hf", 0.2613, 0.3111, 0.3545], ["Ti", 0.8104, 0.4738, 0.764], ["N", 0.1425, 0.5398, 0.8828], ["O", 0.0748, 0.5293, 0.1107], ["O", 0.9454, 0.1062, 0.3466], ["Ti", 0.6742, 0.4407, 0.3083], ["O", 0.8482, 0.5009, 0.5853], ["O", 0.1469, 0.9038, 0.1703], ["Ti", 0.4608, 0.4031, 0.1515], ["O", 0.0138, 0.2101, 0.8187], ["O", 0.4655, 0.6885, 0.7713], ["Ti", 0.9965, 0.415, 0.5332], ["Hf", 0.8599, 0.2281, 0.2535], ["O", 0.9674, 0.0068, 0.6219], ["O", 0.3114, 0.3985, 0.5149], ["N", 0.2541, 0.9449, 0.3758], ["O", 0.7515, 0.9219, 0.4271], ["N", 0.9226, 0.6098, 0.7887], ["Ti", 0.3329, 0.0093, 0.5004], ["Ti", 0.4232, 0.7506, 0.0826], ["Ti", 0.7284, 0.958, 0.1226], ["O", 0.0185, 0.7662, 0.0066], ["Ti", 0.1845, 0.191, 0.6328], ["O", 0.5376, 0.2643, 0.5854], ["N", 0.0642, 0.7826, 0.7025], ["N", 0.5797, 0.7473, 0.5194], ["N", 0.4249, 0.5875, 0.4861], ["Ti", 0.4665, 0.4129, 0.5716], ["O", 0.0681, 0.4271, 0.6974], ["O", 0.3065, 0.6444, 0.0742], ["N", 0.4192, 0.4461, 0.9785], ["Ti", 0.0364, 0.9175, 0.0334], ["Ti", 0.7425, 0.3671, 0.0466], ["O", 0.5628, 0.675, 0.0105], ["O", 0.6944, 0.2681, 0.3621], ["O", 0.4485, 0.1862, 0.9135], ["N", 0.1188, 0.4342, 0.3947], ["Hf", 0.9708, 0.6018, 0.9779], ["O", 0.7446, 0.8078, 0.2006], ["O", 0.3778, 0.8919, 0.0197], ["Hf", 0.5976, 0.9286, 0.5366], ["O", 0.8309, 0.2273, 0.0505], ["O", 0.4041, 0.883, 0.5855], ["Ti", 0.2405, 0.4942, 0.0355], ["N", 0.2777, 0.386, 0.1771], ["O", 0.6861, 0.4471, 0.9023], ["O", 0.8048, 0.836, 0.8064], ["O", 0.491, 0.7602, 0.2352], ["N", 0.6024, 0.3052, 0.1329], ["N", 0.8318, 0.7282, 0.5368], ["Ti", 0.8877, 0.1793, 0.6802], ["N", 0.553, 0.5297, 0.2229], ["N", 0.7094, 0.6191, 0.3512], ["O", 0.5003, 0.0495, 0.4372], ["O", 0.7213, 0.0898, 0.2246], ["O", 0.4551, 0.4332, 0.7406], ["Ti", 0.0829, 0.939, 0.7167], ["Ti", 0.673, 0.6624, 0.15], ["Ti", 0.8429, 0.7554, 0.3629], ["Ti", 0.3702, 0.3154, 0.869], ["N", 0.8104, 0.4188, 0.1961], ["O", 0.211, 0.1635, 0.2647], ["Hf", 0.5568, 0.1654, 0.2835], ["Ti", 0.7118, 0.9636, 0.8386], ["O", 0.0411, 0.1198, 0.0688], ["Hf", 0.9876, 0.4756, 0.2656], ["O", 0.065, 0.9798, 0.8781], ["Ti", 0.0764, 0.3747, 0.8549], ["O", 0.9806, 0.8696, 0.3886], ["N", 0.8725, 0.9719, 0.035], ["O", 0.2644, 0.2747, 0.7375], ["Hf", 0.5382, 0.5522, 0.86], ["Ti", 0.885, 0.0144, 0.4667], ["O", 0.8137, 0.0929, 0.8208], ["Ti", 0.5292, 0.6646, 0.3735], ["O", 0.2589, 0.6477, 0.6423], ["N", 0.7817, 0.1309, 0.5511], ["O", 0.9503, 0.6499, 0.3001], ["O", 0.036, 0.244, 0.5751], ["O", 0.9196, 0.4195, 0.9188], ["O", 0.2186, 0.0276, 0.6524], ["O", 0.2799, 0.1734, 0.4918], ["Ti", 0.1644, 0.2343, 0.1062], ["O", 0.0594, 0.5813, 0.5549], ["O", 0.2115, 0.6976, 0.3505], ["O", 0.8938, 0.3633, 0.4049], ["Ti", 0.1063, 0.6054, 0.7227], ["Ti", 0.4235, 0.7172, 0.6184], ["Hf", 0.2287, 0.5702, 0.4719], ["N", 0.4514, 0.0576, 0.1814], ["N", 0.6191, 0.9744, 0.9912], ["O", 0.0259, 0.3045, 0.1925], ["Ti", 0.9289, 0.1275, 0.9526], ["O", 0.4472, 0.3074, 0.3214], ["O", 0.2647, 0.0954, 0.0508], ["Ti", 0.7002, 0.2796, 0.5461]]}, "run_times": ["r²SCAN and HSE06 on the channel's crystal in our DFT code (8 atoms): 26 s on 16 vCPUs (Intel Xeon).", "melt, quench and vibrations of the glass with PET-MAD, 6 runs (107 atoms): 1,884 to 1,922 s each on 4 vCPUs (AMD EPYC).", "r²SCAN relaxation of the glass in our DFT code, with no result: 953 s on 16 vCPUs (Intel Xeon).", "r²SCAN relaxation of the glass in our DFT code, 5 runs (107 atoms): 453 to 634 s each on 16 vCPUs (Intel Xeon).", "levels of the glass in our DFT code, once with HSE06 and twice with dielectric-dependent PBE0, 5 runs (107 atoms): 403 to 906 s each on 16 vCPUs (AMD EPYC, Intel Xeon).", "melt and quench of the insulator on the channel with PET-MAD, 10 runs (225 atoms): 526 to 1,577 s each on 16 vCPUs (AMD EPYC, Intel Xeon).", "r²SCAN relaxation of the stack in our DFT code, 10 runs (225 atoms): 147 to 500 s each on 16 vCPUs (Intel Xeon)."]}